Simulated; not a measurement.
{"formula": "Cd2OSe", "space_group": "Cmc2_1", "property": "lattice thermal conductivity", "of": {"temperature_K": 600}, "method": {"name": "the phonons' Boltzmann equation with three-phonon, four-phonon and isotope scattering but none by electrons, and wave-like tunnelling between branches, on forces from r²SCAN", "program": "The DFT code, phono3py 4.13 and FourPhonon 1.3, with our own scripts for the force constants", "known_error": "In our tests near 300 K, some in PBEsol, crystals that were too anharmonic for this method or had imaginary modes came out at 0.3 to 4 times the measured value."}, "notes": ["The crystal is taken as perfectly ordered, and any mixing of its elements on one kind of site, as in a solid solution, would usually lower the conductivity, and greatly if their masses differ widely.", "In r²SCAN the crystal has no gap, or one of under 0.1 eV. Heat that electrons carry, which is most of a good metal's, is left out, and so is their scattering of phonons. In our test, InAs, InSb and black phosphorus, whose calculated gaps are under 0.1 eV, came within 13% of their measured conductivities. Cu, TiC and θ-TaN came within 15% of the lattice's part in published calculations that have that scattering, but W was 4 times as high. Al was about 2 to 3.5 times as high as published even without it. TiN, HfN, TaC and NbC, which were checked for their high values, were 4 to 9 times as high as published lattice parts.", "An element's sites are numbered in the order in which the structure lists them.", "The supercells' electrons are smeared by 0.2 eV, which weakens any anomaly that comes from the Fermi surface.", "Wavevectors q are in the reciprocal axes of the conventional cell. After ≡ comes the shortest equivalent one."], "caution": "Some of these results are doubtful; see the notes after them.", "values": {"conductivity_W_per_m_K": null}, "structure": {"cell": {"a": 3.766, "b": 13.794, "c": 6.265}, "sites": [["Cd", "4a", 0, 0.0579, 0], ["Cd", "4a", 0, 0.3334, 0.0806], ["O", "4a", 0, 0.081, 0.6556], ["Se", "4a", 0, 0.3227, 0.651]], "relaxed_in": "r²SCAN", "starting_structure": "a calculated one from the Open Quantum Materials Database"}, "ground_state": {"method": "r²SCAN", "program": "dft", "energy_above_hull_meV_per_atom": 109, "magnetic_order": "none"}, "notes_on_the_results": {"notes": ["The conductivity isn't settled, since in displacements as large as thermal motion's at 600 K the cubic forces are 35.6% of the harmonic ones, and we trust force constants of the lattice at rest only up to 30%. The fitted force constants give no imaginary phonon.", "Its phonons' widths are on average 9.1% of their frequencies, where we trust this perturbation theory only up to 8%. The solution itself came to 0.86 W/(m K), as a mean over directions. That and the figures below may be far off, and count as no values. In our tests, crystals that were too anharmonic mostly came out at 0.4 to 0.9 times their measured conductivities, but CuI at 4 times. The force constants were fitted to the forces in 178 randomly displaced supercells, without the long-range forces of Born charges, which need a gap.", "By direction, the solution came to 1.12 W/(m K) along a, 0.66 along b and 0.80 along c.", "The heat capacity is 1.99 MJ/(m³ K). In displacements as large as classical thermal motion's, the cubic forces are 36% of the harmonic ones. The strongest bonds set that figure, which says little of a loosely held atom. Over all the modes, most of which carry little heat, the phonons' widths are on average 9.1% of their frequencies. Four-phonon collisions make 31% of the scattering of those that carry the heat.", "Half of the heat is carried by phonons below 40 cm⁻¹, and nine tenths below 149, in a spectrum that reaches 489 and whose widest gap runs from 197 to 285. Half is carried by free paths of over 3.3 nm, in modes that hold 2.7% of the heat capacity. Half is carried by phonons that are faster than 1.5 km/s, and half by those that live longer than 2.4 ps. These medians follow whichever modes still carry the heat, so more scattering can raise them.", "By frequency, in steps of 50 cm⁻¹ from zero, the shares of the heat are 61, 24, 5, 4, 0, 0 and 4%, with 2% above 350. By branch, counted from the lowest at each wavevector, the first 6 carry 16, 29, 14, 7, 5 and 3%, and the other 18 together 26%.", "These are the 8 modes with the largest shares of the heat on this mesh of 1,350 wavevectors, each with its number of equivalent wavevectors, its frequency, speed and lifetime, and their joint share: branch 2 at q = (0, 0, 1/9), ×2, 10 cm⁻¹, 1.7 km/s, 77 ps, 2.5%; branch 2 at q = (1/15, 0, 0), ×2, 10 cm⁻¹, 1.7 km/s, 68 ps, 2.3%; branch 2 at q = (1/15, 1/5, 1/9), ×8, 18 cm⁻¹, 1.8 km/s, 19 ps, 2.1%; branch 3 at q = (0, 0, 1/9), ×2, 22 cm⁻¹, 3.6 km/s, 13 ps, 1.9%; branch 2 at q = (1/15, 1/5, 0), ×4, 15 cm⁻¹, 1.9 km/s, 26 ps, 1.8%; branch 2 at q = (1/15, 0, 1/9), ×4, 15 cm⁻¹, 1.7 km/s, 28 ps, 1.6%; branch 3 at q = (0, 1/5, 0), ×2, 18 cm⁻¹, 3.7 km/s, 14 ps, 1.6%; branch 3 at q = (0, 1/5, 1/9), ×4, 28 cm⁻¹, 3.4 km/s, 5.7 ps, 1.3%. The modes nearest Γ also stand for the longer waves that the mesh misses, so their shares, and those of the lowest frequencies, depend on the mesh. The four-phonon rates are sampled at random, so the lifetime and share of a mode that is scattered mostly that way can be far off.", "It would be 41% higher without four-phonon scattering, the same with one isotope of each element, and 2% lower by relaxation times, which treat every collision as resisting the flow. Tunnelling between modes gives 24% of it, or 0.20 W/(m K), which is left out of the shares of the heat above. Our own correction for the longest sound waves, which phono3py's mesh samples poorly, gives 7% of the conductivity. In grains of 100 nm, whose walls scatter every phonon, it is 0.78 W/(m K), or 91% as much. That includes 0.20 W/(m K) of tunnelling, which was calculated again with the walls' scattering added to the modes' widths. Of the heat in those grains, tunnelling aside, half is carried below 44 cm⁻¹ and nine tenths below 156, and the lowest three branches carry 54%. With tunnelling, the conductivity within such a grain is 1.03 W/(m K) along a, 0.60 along b and 0.71 along c. Tunnelling isn't calculated again for the mean values without four-phonon scattering and with one isotope of each element, but is held at 0.20 W/(m K).", "By the fitted force constants, the lowest optical mode at Γ is 36 cm⁻¹, moving the atoms mostly along b, with 79% of its kinetic energy on Cd (43% on Cd2 and 36% on Cd1) and 18% on Se; and the lowest mode of the waves that double the cell, at the zone-boundary point q = (1, 0, 0) ≡ (0, 1, 0), is 22 cm⁻¹, moving the atoms mostly along a, with 67% of its kinetic energy on Cd (38% on Cd2 and 29% on Cd1) and 23% on Se. Under 40 cm⁻¹ the fit can be off by tens of cm⁻¹, and can hide a weak instability. A mode can be low because its atoms are heavy, so these shares needn't show which atom is held most loosely.", "At 600 K its phonons are strongly damped. Heat then also shifts their frequencies, which is left out, and can change the value by a third or more.", "A separate calculation of its harmonic spectrum, by frozen waves, found no imaginary mode at its own wavevectors.", "The remaining notes are on the crystal's structure and ground state.", "Another structure of this formula, one from Alexandria in space group I-42d, lies 25 meV per atom below the crystal.", "The ground state's bands, in r²SCAN, touch or overlap only slightly, and that functional can close a real gap."]}, "run_times": {"this_property": ["Drawing of randomly displaced supercells: 1 s on 4 vCPUs (AMD EPYC).", "r²SCAN single point, 182 runs: from 9 s (24 atoms, 36 k-points) to 68 s (40 atoms, 4×4×4 k-mesh) on 16 vCPUs, summing to 77 min.", "phono3py and FourPhonon, phonon Boltzmann transport with three-phonon scattering and randomly sampled four-phonon processes, after a fit of force constants to given forces (8 atoms, 1,350 three-phonon q-points): 4.1 min on 16 vCPUs (Intel Xeon).", "Together these used 22 vCPU-hours."]}}